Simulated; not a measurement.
{"formula": "Zr2Rh5Ga", "space_group": "Pbam", "property": "plasma frequency and Fermi velocity", "method": {"name": "r²SCAN", "program": "The DFT code and BoltzTraP2 26.3.1", "known_error": "In our tests on 28 metals, its plasma frequencies missed the measured ones by 13% in the median and were mostly too high, most of all in the magnets Fe and FeSn, at 1.7 and 2.6 times the measured."}, "notes": ["BoltzTraP2 interpolated the bands from 392 irreducible k-points. The sums over the Fermi surface are at 300 K, without spin–orbit coupling. The plasma frequency is Drude's, unscreened. All electrons are taken to have one mean free path λ, which isn't calculated. Correlations that make electrons heavier are left out."], "structure": {"cell": {"a": 5.519, "b": 10.932, "c": 4.045}, "sites": [["Zr", "4g", 0.1902, 0.1381, 0], ["Rh", "2b", 0, 0, 0.5], ["Rh", "4g", 0.1956, 0.3895, 0], ["Rh", "4h", 0.0586, 0.747, 0.5], ["Ga", "2d", 0, 0.5, 0.5]], "relaxed_in": "r²SCAN", "starting_structure": "a calculated one from the Alexandria database"}, "values": {"plasma_frequency_eV": 3.2, "rms_fermi_velocity_1e5_m_per_s": 3.3, "resistivity_times_mean_free_path_1e-16_ohm_m2": 17.2, "lowest_plasma_frequency_eV": 2.62, "highest_plasma_frequency_eV": 3.68, "resistivity_times_mean_free_path_along_best_axis_1e-16_ohm_m2": 13.3, "resistivity_times_mean_free_path_along_worst_axis_1e-16_ohm_m2": 25.6}, "ground_state": {"method": "r²SCAN", "program": "dft", "energy_above_hull_meV_per_atom": 0, "magnetic_order": "none"}, "notes_on_the_results": {"notes": ["The plasma frequency is 3.68 eV along a, 3.22 along c and 2.62 along b, with a root mean square of 3.20. On their own k-mesh, these sums have 0.55 states per eV and atom at the Fermi level.", "The resistivity times λ is 13.3 × 10⁻¹⁶ Ω m² along a, 16.6 along c and 25.6 along b, with a harmonic mean of 17.2."]}, "run_times": {"this_property": ["r²SCAN single point with band energies, 5 runs (16 atoms, 180 k-points): from 12 s (bands at 64 k-points) to 48 s (bands at 165 k-points) on 16 vCPUs, summing to 2.6 min.", "BoltzTraP2, band interpolation and Boltzmann transport, 3 runs (16 atoms): from 3 s (7 bands, 64 irreducible k-points) to 3 s (7 bands, 392 irreducible k-points) on 4 vCPUs (AMD EPYC), summing to 9 s.", "Together these used 43 vCPU-minutes."]}}